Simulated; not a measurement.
{"title": "Cl• breaking the last Si–O back bond of (*O)SiF₃, from the Si side, on amorphous SiO₂ with 4.1 F per nm² (after 2 HF), at site 1", "sort": "a radical's attack on the last back bond", "process": "chemical etching, by neutral molecules or atoms in a vacuum, with no ions, light or solvent", "equation": "(*O)SiF₃ + Cl(g) → *O• + SiClF₃(g)", "notation": "A star marks an atom that is bound to the rest of the solid, a dot a dangling bond, and (g) one molecule or atom in the gas.", "surface": "amorphous SiO₂ with 4.1 F per nm². The surface had already been through (*O)₃SiF + HF(g) → (*O)₂SiF₂ + *OH. Then came (*O)₂SiF₂ + HF(g) → (*O)SiF₃ + *OH. Each earlier step gave the lowest such product that a search found, whatever its barrier. The values are those of this slab's site 1 alone, and a glass's other sites can differ widely, even with the same formula.", "molecules": ["Cl, chlorine atom"], "series": [{"series": "A radical breaks one of a surface atom's bonds (the surface: amorphous SiO₂ with 4.1 F per nm²; the site: 1; the bond: to *O (a back bond); the atom's end groups: F₃; the atom's bonds to the solid: 1; the atom that the radical attacks: the reacting one; the earlier steps: 2 × HF)", "what_changes": "the etchant", "here": "Cl"}, {"series": "A radical breaks one of a surface atom's bonds (the etchant: Cl; the atom's end groups: F₃; the atom's bonds to the solid: 1; the atom that the radical attacks: the reacting one; the earlier steps: 2 × HF; the kind of bond: one to the solid)", "what_changes": "the surface and its site", "here": "amorphous SiO₂ with 4.1 F per nm²; site 1; (*O)SiF₃; bond to *O (a back bond)"}, {"series": "A radical breaks one of a surface atom's bonds (the etchant: Cl; the surface: amorphous SiO₂ with 4.1 F per nm²; the site: 1; the atom's end groups at first: F; the atom that the radical attacks: the reacting one; the kind of bond: one to the solid; the earlier steps' gas: HF)", "what_changes": "the number of earlier steps on that atom", "here": "2, (*O)SiF₃, bond to *O (a back bond)"}], "method": {"slab": "The slab was cut from a glass that the learned potential PET-MAD-S 1.6 quenched from the melt, and that r²SCAN+rVV10 relaxed to zero stress. Its lower part is held, and the cut bonds there are capped with H or OH. That potential chose which silanols to condense, and annealed the top, and r²SCAN+rVV10 then chose among several forms. F took the place of every silanol's OH, and one Si bears two. For this record DFT relaxed all but the 34 held atoms of the slab's 99 (Si₂₉H₈O₅₄F₈), in a periodic cell of 12.05 by 12.04 Å at 91° (1.45 nm²) that is 25 Å high.", "dft": "Plane-wave PAW DFT, with a cutoff of 570 eV (around which the plane waves fade out), the Γ point alone, Gaussian smearing of 0.01 eV and a dipole correction. Each gas is one molecule in a box, at the same cutoff. Structures were converged on r²SCAN+rVV10's own forces, to 0.03 eV/Å unless a doubt says otherwise, by our optimiser, in which a learned potential only chooses the next point. Each energy is then a single point with a search for lower electronic states, magnetic ones included. The values in HSE06-D3(BJ), rev-vdW-DF2 and RPBE are such single points on r²SCAN+rVV10's structures, and not those methods' own minima or saddles. RPBE has no dispersion term, so can put a state that dispersion binds, as it does a large adsorbed molecule, far too high.", "search": "Paths were searched with the potential PET-MAD (PET-MAD-S 1.6, learned from r²SCAN without spin), with D3(BJ) added. From 1 choice of reacting atoms it relaxed 96 poses with the bonds half made, tried to climb from 6 of them to saddles, and drove the bonds from 10 other starts, and found 12 paths, repeats included. 2 of the lowest paths were then tried in DFT. The record gives one that runs downhill from the gas if there is one, and otherwise the lowest, preferring those without side reactions. Each saddle has a negative curvature in DFT, and was followed down on both sides. A lower path, or another reaction altogether, may exist. Any barrier between the gas and the path's start wasn't searched for in DFT. Beside those counts, a second search from 22 new starts, with another learned potential, offered DFT two further paths. The path that is given came from it. Paths that begin after some other reaction were refused. The lowest product was also sought by a second search, from new starts. In a further try DFT led the etchant to the bond along 5 open lines, which PET-MAD had helped to choose. On a line, one of the etchant's atoms was held near points 0.2 Å apart while the rest relaxed roughly, and was then let go. Saddles were sought freely from the humps of any line that ended as asked. Of 5 starts, none gave the step's new bonds with no other change, and none took the etchant to another atom or bond.", "clusters": "A value “on a cluster” is the slab's in HSE06-D3(BJ), plus the named method's less HSE06-D3(BJ)'s on H3ClF3OSi2, which is cut from each structure around the reacting atoms, with H on its 3 cut bonds. A gas is its own cluster. Those runs are the DFT code's, all-electron and scalar-relativistic, with the functionals in x2c-TZVPPall with added diffuse functions, and with no counterpoise correction. CCSD(T) is on restricted Hartree–Fock orbitals, with a frozen core and frozen natural orbitals, in x2c-TZVPPall, and MP2 adds the step to x2c-QZVPPall with diffuse functions, without extrapolating. Whatever the cluster leaves out, such as most of a molecule's binding by dispersion, stays the hybrid's. As a test of the cut, the change from r²SCAN+rVV10 to HSE06-D3(BJ) in the barrier differs by 0.05 eV between cluster and slab, or 3% of that value.", "zero_point_terms": "They are harmonic, from the vibrations of 7 atoms at and around the reacting bonds, with all the others held.", "warnings": "The optimiser's points go through the program's interface for dynamics, which can warn of a trajectory's energy whenever the search jumps to an unrelated structure. A real change of electronic state at a given structure shows against its single point, and is then listed as a doubt."}, "known_errors": ["For five abstractions of H from silanes and germane by H or Br atoms in the gas, whose measured activation energies are 0.03 to 0.22 eV, r²SCAN+rVV10 and HSE06-D3(BJ) gave no barrier, and CCSD(T) on r²SCAN+rVV10's paths was 67% too low, so all missed our mark. The highest step of one atom's removal didn't predict the measured activation energies of eight whole etches of Si and SiO₂, and missed our mark. Three of those, all by halogens or their atoms, had a stage for which no path to a stable product was found, and the other five were off by 0.8 eV on average (about 80%).", "In a random 44 steps with a whole barrier, a harder search from another seed moved that by a mean 0.04 eV (3%), and lowered no highest saddle by over 0.05 eV, but in two it found only a barrier 0.3 or 0.5 eV (5 or 48%) higher. Of eight with a partial or stray path, it lowered one by 1.05 eV (75% of those barriers' mean). Of 11 with no barrier, it gave a saddle in one. ", "Energies are electronic ones, extrapolated to no smearing, with no zero-point, thermal or entropy terms and no spin–orbit coupling. They hold for this slab and coverage, and the slab's size wasn't varied for this case.", "A surface that earlier steps prepared may not be in its lowest form. ", "A radical's barrier depends on the side from which it comes, and even a harder search can miss the best side. "], "doubts": ["Semilocal DFT spreads an unpaired electron too widely, which usually lowers a radical's barriers, and can remove them.", "Spin–orbit coupling is left out. It lowers a free halogen atom more than a bound one, so energies from the gas are too low, slightly for Cl and most for I."], "reacting_bonds": {"mechanism_searched": "The radical binds to the reacting Si atom, and the bond parts. An attack on the bond's other atom is another step.", "site_and_mechanism": "directly", "bonds_to_form": ["Si74–Cl100"], "bonds_to_break": ["Si74–O63"]}, "outcome": "One saddle was found on the path. The step's largest rise is from the adsorbed complex to the products apart.", "values": [{"quantity": "barrier", "definition": "The energy of the saddle less that of the adsorbed complex. The path itself starts 0.07 eV above the latter, and no barrier between those two was calculated.", "eV": {"r²SCAN+rVV10": 1.4, "CCSD(T) on a cluster": 1.93, "HSE06-D3(BJ)": 1.54, "rev-vdW-DF2": 1.32, "RPBE": 1.21, "ωB97M-V on a cluster": 1.64}, "agreement": "The slab's 3 methods with dispersion span 0.22 eV, or 16% of r²SCAN+rVV10's value.", "zero_point_term_to_add_eV": {"r²SCAN+rVV10": -0.05}}, {"quantity": "saddle's energy from the gas", "definition": "The energy of the saddle less that of the reactants apart. It's negative where the saddle lies below the gas's level.", "eV": {"r²SCAN+rVV10": 1.11, "CCSD(T) on a cluster": 1.75, "HSE06-D3(BJ)": 1.35, "rev-vdW-DF2": 1.04, "RPBE": 1.39, "ωB97M-V on a cluster": 1.44}, "agreement": "The slab's 3 methods with dispersion agree on the sign, and span 0.31 eV, or 28% of r²SCAN+rVV10's value. RPBE, without dispersion, has the same sign as r²SCAN+rVV10.", "zero_point_term_to_add_eV": {"r²SCAN+rVV10": -0.03}}, {"quantity": "reverse barrier", "definition": "The energy of the saddle less that of the path's end.", "eV": {"r²SCAN+rVV10": 0.21, "CCSD(T) on a cluster": 0.45, "HSE06-D3(BJ)": 0.35, "rev-vdW-DF2": 0.11, "RPBE": 0.41, "ωB97M-V on a cluster": 0.37}, "agreement": "The slab's 3 methods with dispersion span 0.24 eV, or 114% of r²SCAN+rVV10's value.", "zero_point_term_to_add_eV": {"r²SCAN+rVV10": -0.01}}, {"quantity": "largest rise", "definition": "Each method's own largest rise from one state to a later one, between the reactants and the products, among the states that it calculated. In r²SCAN+rVV10 it's from the adsorbed complex to the products apart.", "eV": {"r²SCAN+rVV10": 1.75, "CCSD(T) on a cluster": 2.0, "HSE06-D3(BJ)": 1.72, "rev-vdW-DF2": 1.64, "RPBE": 1.39, "ωB97M-V on a cluster": 1.82}, "agreement": "The slab's 3 methods with dispersion span 0.11 eV, or 6% of r²SCAN+rVV10's value.", "zero_point_term_to_add_eV": {"r²SCAN+rVV10": -0.06}}, {"quantity": "adsorption energy", "definition": "The energy of the adsorbed complex less that of the reactants apart. It's negative where the gas binds, before it reacts. Only places near the reacting sites were searched.", "eV": {"r²SCAN+rVV10": -0.29, "CCSD(T) on a cluster": -0.18, "HSE06-D3(BJ)": -0.19, "rev-vdW-DF2": -0.28, "RPBE": 0.18, "ωB97M-V on a cluster": -0.2}, "agreement": "The slab's 3 methods with dispersion agree on the sign, and span 0.10 eV, or 34% of r²SCAN+rVV10's value. RPBE, without dispersion, has the opposite sign to r²SCAN+rVV10.", "zero_point_term_to_add_eV": {"r²SCAN+rVV10": 0.01}}, {"quantity": "reaction energy", "definition": "The energy of the products apart less that of the reactants apart. It's negative where the step releases energy. The surface after was relaxed from this path's end, and may not be in its lowest form.", "eV": {"r²SCAN+rVV10": 1.46, "CCSD(T) on a cluster": 1.82, "HSE06-D3(BJ)": 1.53, "rev-vdW-DF2": 1.36, "RPBE": 0.63, "ωB97M-V on a cluster": 1.62}, "agreement": "The slab's 3 methods with dispersion agree on the sign, and span 0.17 eV, or 12% of r²SCAN+rVV10's value. RPBE, without dispersion, has the same sign as r²SCAN+rVV10.", "zero_point_term_to_add_eV": {"r²SCAN+rVV10": -0.04}}, {"quantity": "reaction energy before anything leaves", "definition": "The energy of the path's end less that of the reactants apart.", "eV": {"r²SCAN+rVV10": 0.91, "CCSD(T) on a cluster": 1.3, "HSE06-D3(BJ)": 1.0, "rev-vdW-DF2": 0.93, "RPBE": 0.98, "ωB97M-V on a cluster": 1.07}, "agreement": "The slab's 3 methods with dispersion agree on the sign, and span 0.09 eV, or 10% of r²SCAN+rVV10's value. RPBE, without dispersion, has the same sign as r²SCAN+rVV10.", "zero_point_term_to_add_eV": {"r²SCAN+rVV10": -0.02}}, {"quantity": "desorption energy of what leaves", "definition": "The energy of the products apart less that of the path's end. It includes the surface's relaxation afterwards, and no barrier to it was searched for.", "eV": {"r²SCAN+rVV10": 0.55, "CCSD(T) on a cluster": 0.52, "HSE06-D3(BJ)": 0.53, "rev-vdW-DF2": 0.44, "RPBE": -0.35, "ωB97M-V on a cluster": 0.55}, "agreement": "The slab's 3 methods with dispersion agree on the sign, and span 0.11 eV, or 20% of r²SCAN+rVV10's value. RPBE, without dispersion, has the opposite sign to r²SCAN+rVV10.", "zero_point_term_to_add_eV": {"r²SCAN+rVV10": -0.02}}], "rate_constants": {"about": "log₁₀ of rates in s⁻¹ over one saddle at one site, by harmonic transition-state theory. Each takes its method's energies, and r²SCAN+rVV10's quantum vibrations of the atoms that the zero-point terms cover, with those under 50 cm⁻¹ raised to that. The spread is that of the methods with dispersion. It isn't the whole error, since tunnelling, other paths, anharmonic motion and the other atoms' entropy are left out. None is given where a barrier is too low for the theory, or from a molecule that the method binds by under 3kT. They haven't been checked against measurements, and aren't rates of growth or etching.", "tables": [{"of": "From the gas over the saddle. It's for a free site and an ideal gas at 1 Torr, and holds while adsorbed molecules mostly desorb again. None is given where they would mostly fill the site. The products lie above this saddle, so the whole step can be far slower.", "rates": [{"celsius": 25, "log10_per_second": {"r²SCAN+rVV10": -14.5, "CCSD(T) on a cluster": -25.3, "HSE06-D3(BJ)": -18.5, "rev-vdW-DF2": -13.3, "RPBE": -19.3, "ωB97M-V on a cluster": -20.1}, "spread_in_decades": 12.0}, {"celsius": 250, "log10_per_second": {"r²SCAN+rVV10": -6.6, "CCSD(T) on a cluster": -12.7, "HSE06-D3(BJ)": -8.9, "rev-vdW-DF2": -5.9, "RPBE": -9.3, "ωB97M-V on a cluster": -9.8}, "spread_in_decades": 6.8}, {"celsius": 600, "log10_per_second": {"r²SCAN+rVV10": -2.3, "CCSD(T) on a cluster": -6.0, "HSE06-D3(BJ)": -3.7, "rev-vdW-DF2": -1.9, "RPBE": -3.9, "ωB97M-V on a cluster": -4.2}, "spread_in_decades": 4.1}]}, {"of": "From the adsorbed complex over the saddle. The molecule can desorb instead, so this doesn't rank gases by how readily they react. The products lie above this saddle, so the whole step can be far slower.", "rates": [{"celsius": 25, "log10_per_second": {"r²SCAN+rVV10": -10.8, "CCSD(T) on a cluster": -19.7, "HSE06-D3(BJ)": -13.2, "rev-vdW-DF2": -9.5, "RPBE": null, "ωB97M-V on a cluster": -14.9}, "spread_in_decades": 10.2}, {"celsius": 250, "log10_per_second": {"r²SCAN+rVV10": -0.9, "CCSD(T) on a cluster": -6.0, "HSE06-D3(BJ)": -2.3, "rev-vdW-DF2": -0.2, "RPBE": null, "ωB97M-V on a cluster": -3.3}, "spread_in_decades": 5.8}, {"celsius": 600, "log10_per_second": {"r²SCAN+rVV10": 4.4, "CCSD(T) on a cluster": null, "HSE06-D3(BJ)": null, "rev-vdW-DF2": 4.8, "RPBE": null, "ωB97M-V on a cluster": null}}]}, {"of": "Backwards from the path's end over the saddle. The molecule can desorb instead, so this doesn't rank gases by how readily they react.", "rates": [{"celsius": 25, "log10_per_second": {"r²SCAN+rVV10": 8.7, "CCSD(T) on a cluster": 4.6, "HSE06-D3(BJ)": 6.3, "rev-vdW-DF2": 10.3, "RPBE": null, "ωB97M-V on a cluster": 6.0}, "spread_in_decades": 5.7}, {"celsius": 250, "log10_per_second": {"r²SCAN+rVV10": 10.1, "CCSD(T) on a cluster": 7.7, "HSE06-D3(BJ)": 8.8, "rev-vdW-DF2": 11.0, "RPBE": null, "ωB97M-V on a cluster": 8.5}, "spread_in_decades": 3.3}, {"celsius": 600, "log10_per_second": {"r²SCAN+rVV10": 10.9, "CCSD(T) on a cluster": 9.5, "HSE06-D3(BJ)": 10.1, "rev-vdW-DF2": 11.4, "RPBE": null, "ωB97M-V on a cluster": 9.9}, "spread_in_decades": 1.9}]}]}, "notes": ["A separate search over sites and conformers found no product of this equation alone that lies more than 0.05 eV below this path's."], "states": {"about": "All of these are r²SCAN+rVV10's, unless a key names another method. An atom's number is its place in the cell, and a bonded neighbour is any atom within about 1.3 times the sum of the covalent radii, which at a saddle can be a mere contact. Energies count from the surface before the step, with any arriving gas far away. An imaginary wavenumber is from DFT's curvature along a direction that the optimiser's model gave, so its size is a lower limit. Atoms' moments are Hirshfeld's. A slab's gap and edges are those of the whole thin slab at its k-points, surface states and underside included, so they aren't the material's own. Where a molecule has no bound empty level, its LUMO is a state of its box. The dipole is the whole cell's, and is positive where its positive end is on top.", "in_order": [{"state": "the surface before the step", "is": "a minimum", "lengths_Å": {"Si74–O63": 1.6}, "bonded_neighbours_Å": {"O63": "Si74 1.60, Si48 1.61", "Si74": "F98 1.56, F96 1.57, F94 1.57, O63 1.60"}, "bader_charges_e": {"O63": -1.67, "Si74": 3.39}, "gap_eV": {"r²SCAN+rVV10": 6.56, "HSE06-D3(BJ)": 7.72}, "band_edges_from_the_vacuum_eV": {"r²SCAN+rVV10": {"highest_filled": -8.69, "lowest_empty": -2.13}, "HSE06-D3(BJ)": {"highest_filled": -9.66, "lowest_empty": -1.94}}, "dipole_e_Å": -0.73, "angles_deg": {"Si74–O63–Si48": 143}}, {"state": "the arriving gas", "is": "an atom of Cl", "bonded_neighbours_Å": {"Cl100": "none"}, "bader_charges_e": {"Cl100": 0.0}, "moments_muB": {"molecule": 1.0, "Cl100": 1.0}}, {"state": "the adsorbed complex", "is": "a minimum off the path, the lowest that was found with the gas whole, which may lie at another site", "energy_eV": -0.29, "lengths_Å": {"Cl100–O56": 2.62, "Cl100–Si41": 3.44}, "bonded_neighbours_Å": {"Si41": "O40 1.62, O53 1.62, O29 1.63, O56 1.65", "O56": "Si62 1.64, Si41 1.65", "Cl100": "none"}, "bader_charges_e": {"Si41": 3.36, "O56": -1.61, "Cl100": -0.06}, "moments_muB": {"cell": 1.0, "Cl100": 0.88}, "gap_eV": {"r²SCAN+rVV10": 1.48, "HSE06-D3(BJ)": 2.75}, "dipole_e_Å": -0.78}, {"state": "the path's start", "is": "a minimum", "energy_eV": -0.21, "lengths_Å": {"Si74–Cl100": 3.7, "Si74–O63": 1.6}}, {"state": "the saddle", "is": "a saddle", "energy_eV": 1.11, "lengths_Å": {"Si74–Cl100": 2.06, "Si74–O63": 2.07}, "angles_deg": {"O63–Si74–Cl100": 174}, "imaginary_wavenumber_per_cm": 163, "bonded_neighbours_Å": {"O63": "Si48 1.65, Si74 2.07", "Si74": "F96 1.58, F98 1.58, F94 1.60, Cl100 2.06, O63 2.07", "Cl100": "Si74 2.06"}, "bader_charges_e": {"O63": -1.0, "Si74": 3.33, "Cl100": -0.73}, "moments_muB": {"cell": 1.0, "O63": 0.72}, "gap_eV": {"r²SCAN+rVV10": 0.6, "HSE06-D3(BJ)": 1.54}, "dipole_e_Å": -0.88}, {"state": "the path's end", "is": "a minimum", "energy_eV": 0.91, "lengths_Å": {"Si74–Cl100": 2.0, "Si74–O63": 2.87}, "bonded_neighbours_Å": {"O63": "Si48 1.64", "Si74": "F98 1.56, F96 1.57, F94 1.58, Cl100 2.00", "Cl100": "Si74 2.00"}, "bader_charges_e": {"O63": -0.89, "Si74": 3.32, "Cl100": -0.76}, "moments_muB": {"cell": 1.0, "O63": 0.83}, "gap_eV": {"r²SCAN+rVV10": 1.93, "HSE06-D3(BJ)": 3.58}, "dipole_e_Å": -0.74}, {"state": "the surface after the step", "is": "a minimum", "bonded_neighbours_Å": {"O63": "Si48 1.64"}, "bader_charges_e": {"O63": -0.87}, "moments_muB": {"cell": 1.0, "O63": 0.86}, "gap_eV": {"r²SCAN+rVV10": 1.92, "HSE06-D3(BJ)": 3.59}, "band_edges_from_the_vacuum_eV": {"r²SCAN+rVV10": {"highest_filled": -8.57, "lowest_empty": -6.65}, "HSE06-D3(BJ)": {"highest_filled": -9.58, "lowest_empty": -5.99}}, "dipole_e_Å": -0.79}, {"state": "the leaving gas", "is": "a molecule of SiClF₃", "lengths_Å": {"Si74–Cl100": 2.0}, "bonded_neighbours_Å": {"Si74": "F98 1.56, F94 1.56, F96 1.56, Cl100 2.00", "Cl100": "Si74 2.00"}, "bader_charges_e": {"Si74": 3.32, "Cl100": -0.77}, "homo_lumo_gap_eV": {"r²SCAN+rVV10": 8.66, "HSE06-D3(BJ)": 9.2}}]}, "structures": {"about": "Positions in Å of the reacting groups and the atoms that hold them, with the vacuum along +z. The minima and saddles are r²SCAN+rVV10's. The slab is periodic in its plane, so two bonded atoms may be printed a cell apart.", "the path's start": "Si48 7.53 2.56 11.96; O63 6.79 3.27 13.21; Si74 5.30 3.22 13.80; F94 4.59 1.93 13.26; F96 4.50 4.47 13.29; F98 5.28 3.26 15.36; Cl100 2.22 2.43 15.69", "the saddle": "Si48 7.55 2.56 11.90; O63 6.65 3.46 12.96; Si74 4.97 3.10 14.11; F94 4.85 1.86 13.11; F96 4.45 4.42 13.42; F98 6.09 3.35 15.21; Cl100 3.41 2.62 15.37", "the path's end": "Si48 7.55 2.58 11.93; O63 6.88 3.44 13.15; Si74 4.43 3.38 14.65; F94 4.66 2.35 13.47; F96 4.38 4.81 14.02; F98 5.58 3.33 15.70; Cl100 2.69 2.94 15.54"}, "notes_on_the_results": {"doubts": ["This is one patch of 1.5 nm² of one glass, whose sites differ from each other and from other patches'. It has strained small rings, and hollows about 5 Å deep. Its highest filled level lies at its back."]}, "run_times": ["search for the lowest product with the learned potential PET-MAD and D3(BJ), 3 runs (97 to 100 atoms): 362 to 595 s each on 16 vCPUs (AMD EPYC).", "r²SCAN+rVV10 relaxation, with the learned potential PET-MAD choosing the steps, 15 runs (95 to 100 atoms): 36 to 1,057 s each on 16 vCPUs (AMD EPYC, Intel Xeon).", "r²SCAN+rVV10 single point, with a search for lower electronic states, 18 runs (95 to 100 atoms): 47 to 462 s each on 16 vCPUs (AMD EPYC, AMD EPYC 9755, Intel Xeon, Intel Xeon 6975P-C).", "r²SCAN+rVV10 relaxation of a molecule in the DFT code, with the learned potential PET-MAD choosing the steps, 4 runs (1 to 5 atoms): 11 to 77 s each on 8 vCPUs (AMD EPYC, Intel Xeon).", "r²SCAN+rVV10 single point of a molecule in the DFT code, with a search for lower electronic states, 4 runs (1 to 5 atoms): 17 to 131 s each on 8 vCPUs (AMD EPYC, Intel Xeon).", "relaxations with the learned potential PET-MAD and D3(BJ) (99 atoms): 602 s on 8 vCPUs (AMD EPYC).", "search for the step's paths with the learned potential PET-MAD and D3(BJ) (100 atoms): 1,895 s on 16 vCPUs (AMD EPYC).", "starts for a second search with the learned potential PET-MAD and D3(BJ) (100 atoms): 297 s on 8 vCPUs (AMD EPYC).", "searches for saddles and their ends with a learned potential, and not DFT (100 atoms): 119 s on one shared H100.", "single points on a second search's paths with the learned potential PET-MAD and D3(BJ) (100 atoms): 228 s on 4 vCPUs (Intel Xeon).", "r²SCAN+rVV10 search for saddles and their ends in the DFT code, with the learned potential PET-MAD choosing the steps (100 atoms): 4,875 s on 16 vCPUs (Intel Xeon).", "first guesses at the step's saddles with the learned potential PET-MAD and D3(BJ) (100 atoms): 228 s on 16 vCPUs (AMD EPYC).", "relaxations with a learned potential, and not DFT (95 atoms): 8 s on one shared H100.", "checks of the proposed structures with the learned potential PET-MAD and D3(BJ) (100 atoms): 67 s on 8 vCPUs (Intel Xeon).", "rev-vdW-DF2 single point of a molecule in the DFT code, with a search for lower electronic states, 2 runs (1 to 5 atoms): 27 to 84 s each on 8 vCPUs (AMD EPYC).", "RPBE single point of a molecule in the DFT code, with a search for lower electronic states, 2 runs (1 to 5 atoms): 15 to 26 s each on 8 vCPUs (AMD EPYC).", "HSE06-D3(BJ) single point of a molecule in the DFT code, with a search for lower electronic states, 2 runs (1 to 5 atoms): 30 to 34 s each on 8 vCPUs (AMD EPYC).", "rev-vdW-DF2 single point, with a search for lower electronic states (99 atoms): 59 s on 16 vCPUs (AMD EPYC 9755).", "RPBE single point, with a search for lower electronic states (99 atoms): 29 s on 16 vCPUs (Intel Xeon 6975P-C).", "HSE06-D3(BJ) single point, with a search for lower electronic states (99 atoms): 268 s on 16 vCPUs (AMD EPYC 9755).", "rev-vdW-DF2 single points on 4 structures in the DFT code, with a search for lower electronic states (100 atoms): 553 s on 16 vCPUs (Intel Xeon).", "RPBE single points on 4 structures in the DFT code, with a search for lower electronic states (100 atoms): 211 s on 16 vCPUs (Intel Xeon).", "HSE06-D3(BJ) single points on 4 structures in the DFT code, with a search for lower electronic states (100 atoms): 62 s on one H100.", "r²SCAN+rVV10 force constants by finite differences in the DFT code, 5 runs (95 to 100 atoms): 435 to 1,294 s each on 16 vCPUs (AMD EPYC, Intel Xeon, Intel Xeon 6975P-C).", "r²SCAN+rVV10 force constants by finite differences in the DFT code, 2 runs (1 to 5 atoms): 99 to 150 s each on 8 vCPUs (AMD EPYC).", "search for open lines to the bond with the learned potential PET-MAD and D3(BJ) (100 atoms): 2,174 s on 16 vCPUs (AMD EPYC).", "r²SCAN+rVV10 search for a direct attack in the DFT code, with the learned potential PET-MAD choosing the steps, 5 runs (100 atoms): 806 to 987 s each on 16 vCPUs (AMD EPYC, Intel Xeon).", "single points of a molecule or a capped cluster in HSE06-D3(BJ), ωB97M-V, r²SCAN+rVV10, in a triple-zeta basis, in the DFT code, 7 runs (1 to 10 atoms): 4 to 169 s each on 8 vCPUs (AMD EPYC, Intel Xeon).", "CCSD(T) of a molecule or a capped cluster in a triple-zeta basis, with MP2 in a quadruple-zeta one, in the DFT code, 4 runs (9 to 10 atoms): 37 to 1,193 s each on 16 vCPUs (AMD EPYC, Intel Xeon, Intel Xeon Platinum 8375C).", "CCSD(T) of a molecule or a capped cluster in a triple-zeta basis, with MP2 in a quadruple-zeta one, in the DFT code, 3 runs (1 to 5 atoms): 3 to 41 s each on 8 vCPUs (AMD EPYC, Intel Xeon)."]}